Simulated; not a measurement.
{"formula": "YScPd", "space_group": "Pnma", "property": "electric field gradients and quadrupole couplings", "method": {"name": "r²SCAN", "program": "our DFT code", "known_error": "In our tests on 74 crystals, 83 quadrupole couplings of various elements lay typically 10% from the measured ones, and within 25% four times in five, though small ones can be far off."}, "notes": ["The gradients are for atoms at rest. Vzz is the tensor's principal value of largest size. A coupling is the size of eQVzz/h, for the isotope's tabulated quadrupole moment Q (Stone, IAEA, INDC(NDS)-0833, 2021).", "The gradient at Pd is what is left of large parts that cancel. In our repeats of gradients over 0.3 × 10²¹ V/m² that passed our other checks, our DFT code's and VASP's sizes differed by over a quarter at 3 of 36 sites of Pd and 12 of 55 of Pt."], "caution": "Some of these results are doubtful; see the notes after them.", "values": {"sites": {"Y": {"Vzz_1e21_V_per_m2": 2.02, "asymmetry": 0.8}, "Sc": {"Vzz_1e21_V_per_m2": 1.29, "asymmetry": 0.47, "Vzz_axis": "towards a neighbouring Pd", "isotope": "45Sc", "quadrupole_coupling_size_MHz": 6.87, "highest_NQR_line_MHz": 1.44}, "Pd": {"Vzz_1e21_V_per_m2": 10.8, "asymmetry": 0.19, "isotope": "105Pd", "quadrupole_coupling_size_MHz": 173, "highest_NQR_line_MHz": 51.5}}}, "structure": {"cell": {"a": 6.956, "b": 4.712, "c": 8.386}, "sites": [["Y", "4c", 0.0207, 0.25, 0.1762], ["Sc", "4c", 0.1387, 0.25, 0.5765], ["Pd", "4c", 0.2568, 0.25, 0.903]], "relaxed_in": "r²SCAN", "starting_structure": "a guess, made by putting other elements into another crystal's structure, and relaxing or resizing it with learned potentials"}, "ground_state": {"method": "r²SCAN", "program": "our DFT code", "energy_above_hull_meV_per_atom": 0, "magnetic_order": "none"}, "notes_on_the_results": {"notes": ["At Y and Pd, a coarser mesh of k-points may change the gradient by up to a quarter, or by 0.04 × 10²¹ V/m² where it is small.", "The remaining notes are on the crystal's structure and ground state.", "An estimate puts this formula's other structure higher. It rests on a stored DFT result in VASP's r²SCAN, shifted by a fit to the scale of our DFT code's r²SCAN. Only the shift depends on a structure that a learned potential relaxed."]}, "run_times": {"this_property": ["Our DFT code, r²SCAN single point with electric field gradients, 2 runs (12 atoms): 10 s (320 k-points) and 15 s (700 k-points) on 16 vCPUs (AMD EPYC)."]}}